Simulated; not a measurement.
{"formula": "WO2Cl2", "space_group": "Pmc2_1", "property": "Seebeck coefficient against doping and temperature", "of": {"carriers": "electrons"}, "method": {"name": "Boltzmann equation at a constant relaxation time, on r²SCAN's bands with spin–orbit coupling and without rVV10", "program": "The DFT code and BoltzTraP2 26.3.1", "known_error": "In our only tests with gaps over 1 eV in r²SCAN, on three oxides and TiCoSb, whose gaps reach 2.2 eV, it fell short of all 14 measured coefficients, typically by a third."}, "notes": ["BoltzTraP2 interpolated the bands from 245 k-points that symmetry leaves distinct, and misses further points near the edges by about 3 meV.", "Each mass is that of one parabolic band with as many electrons and the same conductivity or Seebeck coefficient.", "While one sign of carrier conducts, the coefficient depends on how the relaxation time changes with energy, and not on its length. The second set of values has scattering in proportion to the density of states, which in doped crystals missed measurements by more, nearly always falling short, and sometimes had the wrong sign.", "The highest power factor is sought among the dopings of 10¹⁷ to 10²¹ per cm³ that give the coefficient the carriers' own sign, and leave the Fermi level within 0.5 eV of the gap.", "Doping only moves the Fermi level in the static crystal's bands, which is crude at 10²¹ per cm³. Phonon drag and polarons are left out, and whether the crystal can be so doped or so heated isn't calculated.", "The remaining notes are on the crystal's structure and ground state.", "The gap in r²SCAN+rVV10 is typically 20 to 30% too narrow, by our tests."], "caution": "Some of these results are doubtful; see the notes after them.", "structure": {"cell": {"a": 7.978, "b": 3.865, "c": 7.623}, "sites": [["W", "2a", 0, 0.0554, 0], ["O", "2a", 0, 0.0071, 0.2308], ["O", "2a", 0, 0.4925, 0.483], ["Cl", "4c", 0.2838, 0.0165, 0.4664]], "relaxed_in": "r²SCAN+rVV10", "starting_structure": "a calculated one from the Materials Project"}, "values": {"net_doping_per_cm3": [1e+18, 1e+19, 1e+20, 1e+21], "seebeck_coefficient_microvolt_per_K": {"300 K": [-532, -334, -141, -19], "600 K": [-594, -396, -199, -51], "900 K": [-637, -439, -243, -90]}, "seebeck_coefficient_with_scattering_by_density_of_states_microvolt_per_K": {"300 K": [-512, -317, -134, 42], "600 K": [-579, -380, -183, 24], "900 K": [-608, -409, -210, -6]}, "seebeck_coefficient_by_axis_microvolt_per_K": {"a": {"300 K": [-468, -272, -99, -194], "600 K": [-723, -531, -388, -234], "900 K": [-884, -687, -491, -238]}, "b": {"300 K": [-528, -331, -139, -5], "600 K": [-590, -392, -194, -34], "900 K": [-629, -431, -234, -78]}, "c": {"300 K": [-534, -336, -142, -20], "600 K": [-596, -398, -201, -52], "900 K": [-639, -440, -244, -88]}}, "conductivity_over_relaxation_time_1e18_per_ohm_m_s": {"300 K": [0.039, 0.38, 3.8, 26], "600 K": [0.036, 0.36, 3.5, 24], "900 K": [0.033, 0.32, 3.2, 22]}, "conductivity_over_relaxation_time_by_axis_1e18_per_ohm_m_s": {"a": {"300 K": [0.00033, 0.0031, 0.021, 1.5], "600 K": [0.0003, 0.0029, 0.03, 2.1], "900 K": [0.00072, 0.0073, 0.083, 2.3]}, "b": {"300 K": [0.044, 0.44, 4.2, 25], "600 K": [0.041, 0.4, 3.9, 23], "900 K": [0.035, 0.35, 3.4, 21]}, "c": {"300 K": [0.071, 0.71, 7.0, 51], "600 K": [0.068, 0.68, 6.7, 47], "900 K": [0.061, 0.61, 6.0, 42]}}, "fermi_level_above_the_conduction_band_bottom_eV": {"300 K": [-0.1, -0.04, 0.04, 0.31], "600 K": [-0.25, -0.13, 0.01, 0.28], "900 K": [-0.41, -0.23, -0.04, 0.25]}, "conductivity_mass_in_electron_masses": {"300 K": [0.73, 0.73, 0.75, 1.1], "600 K": [0.78, 0.78, 0.8, 1.2], "900 K": [0.87, 0.87, 0.89, 1.3]}, "seebeck_mass_in_electron_masses": {"300 K": [1.3, 1.3, 1.2, 0.63], "600 K": [1.1, 1.1, 1.0, 0.87], "900 K": [1.0, 1.0, 0.99, 1.1]}, "highest_power_factor_over_relaxation_time_1e10_W_per_m_K2_s": {"300 K": 7.6, "600 K": 14, "900 K": 21}, "doping_at_that_power_factor_per_cm3": {"300 K": 7e+19, "600 K": 1e+20, "900 K": 3e+20}, "seebeck_coefficient_at_that_power_factor_microvolt_per_K": {"300 K": -166, "600 K": -170, "900 K": -168}, "gap_of_these_bands_eV": 2.39}, "ground_state": {"method": "r²SCAN+rVV10", "program": "dft", "energy_above_hull_meV_per_atom": 17, "magnetic_order": "none"}, "notes_on_the_results": {"notes": ["The bands have a gap of 2.39 eV, against a gap of 2.48 eV without spin–orbit coupling.", "Within 0.3 eV of their bottom, the conduction bands have minima at a point near k = (0.5, 0.04, 0) (2 valleys, in one spin–orbit branch). Here k is in the reciprocal axes of the conventional cell. Valleys with a barrier of under 15 meV between them count as one. Where the coupling parts the spins, a valley that is named for a point may lie beside it.", "The values without an axis are for grains of all orientations side by side. It can conduct under 5% as well along a as it does at best, so the coefficient there is of little use.", "The remaining notes are on the crystal's structure and ground state.", "The crystal lies 17 meV per atom above another structure of this formula, one from our own calculations in space group Cc."]}, "run_times": {"this_property": ["r²SCAN single point, 2 runs (10 atoms): 11 s (40 k-points) and 18 s (160 k-points) on 4 vCPUs (AMD EPYC).", "r²SCAN single point with band energies, 2 runs (10 atoms, 40 k-points): 12 s (bands at 20 k-points) and 24 s (bands at 69 k-points) on 4 vCPUs (AMD EPYC).", "r²SCAN+SOC single point with band energies, 3 runs (10 atoms, 40 k-points): from 13 s (bands at 39 k-points) to 1.7 min (bands at 132 k-points) on 16 vCPUs (Intel Xeon), summing to 2.9 min.", "BoltzTraP2, band interpolation and Boltzmann transport (10 atoms, 28 bands, 245 irreducible k-points): 7 s on 4 vCPUs (Intel Xeon).", "BoltzTraP2, band interpolation and search for valleys (10 atoms, 28 bands, 245 irreducible k-points): 3 s on 4 vCPUs (Intel Xeon).", "Together these used 51 vCPU-minutes."]}}